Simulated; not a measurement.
{"material": "amorphous Al₆₆Si₃₄ oxide", "family": "amorphous high-κ oxides", "design": {"base": "Al", "second": "Si", "second_percent": 34, "third": null, "third_percent": 0, "fourth": null, "fourth_percent": 0, "nitrogen": 0}, "nominal_atomic_percent": {"Al": 24.72, "O": 62.55, "Si": 12.73}, "method": "One cell of this glass, which learned potentials quenched from the melt and DFT then relaxed. One cell's values scatter about the glass's. Springs kept the hot anions from pairing. So fast a quench leaves more disorder than a real glass has, and the composition may really crystallise or unmix. VASP then calculated the cells in r²SCAN+rVV10 at one k-point, without spin. A cell counts as relaxed if no force is over 0.15 eV/Å. A learned potential proposes how the ions follow a strain or a field, and directions in which it slides are pinned. That can leave one cell's modulus a fifth too high. The moduli are Voigt's averages, an upper bound. Neighbours are counted within 1.32 times the cation's usual distance to its three nearest anions, and their means are over the cations. The mean bond length averages each kind of bond's median. The formation energy is from the elements' crystals and molecules, whose runs had their own cutoff and k-meshes, with no correction. The electrons' responses are plain r²SCAN's. The spectrum is of independent electrons on a finer mesh, with the empty bands raised by HSE06's shift. Tauc's line is fitted where α is 30,000 to 200,000 per cm, and no gap is given where it ends well below the cells' lowest transitions. The index is at 633 nm, from ε∞ in a finite field, with that spectrum's dispersion.", "check_against_measurements": {"summary": "Against measurements on dense films and bulk glasses of oxides and oxynitrides, this method's mean error, and its root-mean-square error in a change, were: density 1% low and 5% (45 cases); Young's modulus 18% low and 21% (29 cases); index 1% high and 3% (34 cases); dielectric constant κ 3% low and 37% (76 cases); Tauc gap 13% low and 23% (31 cases, and 1 with no value). Over amorphous materials of all sorts, they were 1% high and 2% for 50 bond lengths, and 1% high and 13% for 53 coordination numbers. No formation energy or thermal conductivity was compared.", "properties": {"density": {"bar": "met", "least_change_taken_as_resolved": "12%"}, "Young's modulus": {"bar": "missed, with an error in a change of 21% (23% among films), against a bar of 11% and 64% for predicting no change", "least_change_taken_as_resolved": "26%"}, "refractive index": {"bar": "missed, with an error in a change of 4.1% among films, against a bar of 3.5% and 19% for predicting no change", "least_change_taken_as_resolved": "7%"}, "dielectric constant κ": {"bar": "missed, with an error in a change of 37% (45% among films), against a bar of 15% and 90% for predicting no change", "least_change_taken_as_resolved": "57%"}, "Tauc gap": {"bar": "missed, with an error in a change of 23%, against a bar of 9% and 39% for predicting no change", "least_change_taken_as_resolved": "26%"}, "mean bond length": {"bar": "missed, with an error in a change of 2.7% among films, against a bar of 2% and 22% for predicting no change", "least_change_taken_as_resolved": "4%"}, "mean coordination number": {"bar": "missed, with an error in a change of 13% (15% among films), against a bar of 10% and 69% for predicting no change", "least_change_taken_as_resolved": "17%"}}}, "atoms_in_the_cell": {"Al": 24, "O": 60, "Si": 12}, "density_g_per_cm3": 2.85, "youngs_modulus_gpa": 123.776, "mean_coordination": 4.333, "mean_bond_length_angstrom": 1.751, "formation_energy_ev_per_atom": -3.096, "bulk_modulus_gpa": 83.994, "shear_modulus_gpa": 49.337, "failures": [], "structure_from_the_learned_potential": {"cubic_cell_side_angstrom": 10.43, "positions_angstrom": {"Al": [[2.01, 2.083, 10.166], [9.401, 8.373, 2.673], [0.956, 5.435, 9.699], [5.871, 8.102, 6.831], [1.654, 7.275, 1.18], [4.982, 10.206, 4.376], [10.045, 10.357, 5.83], [8.263, 3.209, 2.152], [2.805, 8.124, 6.178], [0.591, 4.056, 3.63], [3.343, 5.037, 4.208], [1.923, 0.895, 4.0], [9.014, 1.029, 0.664], [0.227, 5.333, 6.648], [4.613, 8.747, 0.729], [6.801, 8.326, 2.116], [1.795, 0.541, 7.236], [8.903, 1.127, 8.061], [4.88, 5.829, 7.837], [8.666, 6.416, 0.38], [7.417, 9.21, 9.632], [2.65, 9.411, 9.255], [3.353, 4.489, 10.405], [8.121, 6.428, 8.211]], "O": [[7.192, 5.35, 0.546], [1.498, 8.982, 0.255], [8.239, 1.374, 2.274], [0.009, 6.394, 0.43], [9.343, 8.919, 6.472], [6.849, 3.887, 2.849], [0.92, 5.979, 8.081], [5.538, 7.172, 1.28], [0.412, 1.146, 0.372], [2.336, 9.233, 7.478], [8.747, 5.111, 9.21], [6.402, 9.339, 8.167], [9.669, 9.665, 1.382], [6.458, 6.604, 7.778], [5.364, 8.82, 3.153], [9.522, 7.529, 4.327], [3.52, 8.872, 4.67], [3.958, 10.349, 1.024], [1.61, 3.794, 9.969], [1.786, 5.417, 3.288], [4.847, 4.159, 7.38], [4.258, 3.68, 3.689], [6.459, 9.312, 0.657], [3.203, 7.947, 2.008], [1.543, 7.214, 5.363], [9.027, 6.354, 6.695], [0.513, 3.596, 6.686], [4.008, 8.45, 9.59], [2.654, 1.944, 6.613], [8.258, 7.321, 1.847], [5.284, 2.071, 1.844], [8.261, 7.65, 9.492], [4.735, 5.619, 9.618], [6.415, 0.776, 4.139], [9.175, 0.678, 4.552], [5.267, 1.458, 7.893], [4.288, 6.458, 4.005], [6.521, 3.393, 9.187], [7.92, 9.324, 3.172], [10.412, 5.287, 4.808], [2.426, 6.006, 0.225], [1.332, 0.027, 5.395], [1.356, 0.029, 2.611], [0.004, 0.688, 7.392], [1.467, 2.658, 4.362], [7.095, 7.844, 5.575], [3.695, 0.832, 3.553], [8.404, 0.276, 9.587], [2.696, 2.166, 1.387], [3.922, 2.99, 9.574], [4.724, 4.596, 1.34], [4.242, 7.235, 6.864], [9.795, 3.794, 2.537], [2.279, 0.722, 9.041], [8.95, 2.789, 8.348], [5.325, 9.868, 6.131], [7.641, 0.807, 6.908], [8.485, 2.843, 0.403], [0.651, 7.579, 2.68], [2.684, 4.568, 5.739]], "Si": [[6.179, 0.304, 7.248], [8.106, 3.582, 9.413], [0.693, 6.654, 4.109], [5.11, 2.987, 8.455], [3.997, 7.895, 3.422], [0.78, 10.166, 1.17], [7.888, 0.471, 3.631], [8.675, 7.687, 5.73], [3.905, 1.229, 1.901], [5.657, 5.741, 0.552], [5.333, 3.529, 2.543], [1.893, 3.192, 5.988]]}}, "structure_relaxed_by_dft": {"cubic_cell_side_angstrom": 10.425, "positions_angstrom": {"Al": [[2.023, 2.089, 10.16], [9.395, 8.365, 2.667], [0.96, 5.435, 9.686], [5.863, 8.093, 6.83], [1.652, 7.274, 1.174], [4.978, 10.203, 4.377], [10.053, 10.351, 5.824], [8.268, 3.208, 2.149], [2.803, 8.124, 6.173], [0.605, 4.052, 3.626], [3.348, 5.037, 4.214], [1.925, 0.901, 3.998], [9.015, 1.031, 0.664], [0.206, 5.318, 6.644], [4.61, 8.747, 0.723], [6.794, 8.322, 2.115], [1.796, 0.543, 7.241], [8.898, 1.127, 8.053], [4.863, 5.824, 7.828], [8.662, 6.412, 0.371], [7.417, 9.209, 9.628], [2.64, 9.4, 9.244], [3.349, 4.487, 10.408], [8.109, 6.424, 8.2]], "O": [[7.186, 5.351, 0.545], [1.496, 8.976, 0.254], [8.237, 1.376, 2.273], [0.007, 6.391, 0.421], [9.357, 8.907, 6.459], [6.86, 3.891, 2.852], [0.927, 5.973, 8.064], [5.53, 7.173, 1.281], [0.414, 1.152, 0.376], [2.329, 9.227, 7.474], [8.732, 5.113, 9.205], [6.405, 9.324, 8.162], [9.662, 9.665, 1.38], [6.445, 6.591, 7.768], [5.36, 8.823, 3.147], [9.515, 7.516, 4.315], [3.519, 8.873, 4.668], [3.962, 10.343, 1.038], [1.608, 3.796, 9.956], [1.796, 5.415, 3.283], [4.829, 4.149, 7.382], [4.271, 3.681, 3.706], [6.454, 9.307, 0.653], [3.197, 7.944, 2.004], [1.547, 7.229, 5.348], [9.022, 6.348, 6.688], [0.505, 3.587, 6.683], [4.004, 8.448, 9.579], [2.661, 1.95, 6.634], [8.249, 7.319, 1.836], [5.289, 2.075, 1.841], [8.252, 7.647, 9.481], [4.728, 5.612, 9.614], [6.411, 0.776, 4.141], [9.177, 0.681, 4.555], [5.26, 1.447, 7.905], [4.292, 6.456, 3.996], [6.51, 3.389, 9.189], [7.918, 9.319, 3.167], [10.416, 5.281, 4.804], [2.424, 6.003, 0.224], [1.343, 0.038, 5.399], [1.355, 0.029, 2.616], [0.004, 0.679, 7.392], [1.481, 2.659, 4.366], [7.089, 7.85, 5.574], [3.695, 0.841, 3.558], [8.404, 0.275, 9.582], [2.694, 2.174, 1.394], [3.91, 2.978, 9.585], [4.723, 4.593, 1.347], [4.234, 7.232, 6.857], [9.806, 3.778, 2.532], [2.276, 0.716, 9.045], [8.937, 2.789, 8.335], [5.314, 9.861, 6.131], [7.634, 0.801, 6.906], [8.479, 2.842, 0.401], [0.647, 7.571, 2.666], [2.681, 4.576, 5.743]], "Si": [[6.171, 0.298, 7.25], [8.095, 3.581, 9.406], [0.696, 6.655, 4.102], [5.097, 2.979, 8.461], [3.992, 7.896, 3.417], [0.781, 10.164, 1.171], [7.887, 0.472, 3.633], [8.671, 7.681, 5.719], [3.905, 1.235, 1.906], [5.649, 5.74, 0.553], [5.34, 3.532, 2.552], [1.897, 3.192, 5.998]]}}, "run_times": ["melt and quench on the learned potential PET-MAD-S 1.6 (with VASP's single points, to correct its pressure), 4 runs (96 to 104 atoms): 2,760 to 6,846 s each on 4 vCPUs (AMD EPYC, Intel Xeon).", "r²SCAN+rVV10 relaxation in VASP, 6 runs (96 to 104 atoms): 166 to 361 s each on 16 vCPUs (AMD EPYC, Intel Xeon).", "r²SCAN response to a field in VASP, 4 runs (96 to 104 atoms): 445 to 1,262 s each on 16 vCPUs (AMD EPYC, Intel Xeon).", "r²SCAN+rVV10 force constants in VASP, 4 runs (96 to 104 atoms): 507 to 585 s each on 16 vCPUs (AMD EPYC).", "r²SCAN+rVV10 elastic constants in VASP, 6 runs (96 to 104 atoms): 587 to 1,052 s each on 16 vCPUs (AMD EPYC, Intel Xeon).", "HSE06 levels in VASP, 4 runs (96 to 104 atoms): 91 to 320 s each on 16 vCPUs (AMD EPYC, Intel Xeon).", "r²SCAN optical spectrum in VASP, 4 runs (96 to 104 atoms): 332 to 677 s each on 16 vCPUs (AMD EPYC).", "melt and quench on the learned potential PET-MAD-S 1.6, 2 runs (96 atoms): 2,805 to 2,963 s each on 4 vCPUs (Intel Xeon)."]}